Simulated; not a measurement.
{"film": "amorphous In–Ga–Zn oxide (In:Ga:Zn = 4:1:1)", "defect": "an oxygen vacancy", "method": "Plane-wave PAW DFT in VASP 6.6.1, with the potentials In_d, Ga_d_GW, Zn, O and H, at 450 eV, in a periodic amorphous cell of about 72 metal atoms, made self-consistent at the one k-point (¼, ¼, ¼). Each run begins with a rough one in PBEsol, which in a charged cell gives a BRMIX warning, as it starts from neutral atoms. Every run is a single point at a structure that r²SCAN relaxed in our DFT code, in a cell that a learned potential had quenched. A defect's structure is a minimum from a search about one site. It needn't be the lowest there, nor its charge the stable one. The cell has one defect for about 100 O, and a uniform background cancels any charge. Its O are matched to the perfect film's by the least movement, which also names any vacant site, and a distance from the defect is from the nearest of that site and its H. The O K edge is the absorption of X-rays by one O's 1s electron, in the dipole approximation, as the mean of three polarisations. The cell is made self-consistent, without spin, with a whole 1s electron or half of one taken from that O and from the cell, in the meta-GGA r²SCAN or LAK. With that density held, the empty levels are found at four special k-points. A line's energy is its level, plus the cost in total energy of the whole hole in the same functional, plus one constant for each method, which puts crystalline ZnO's highest peak at 537.6 eV, the median of seven published spectra, which span 1.1 eV. Lines are Gaussians, 1 eV wide at half height, and there are no vibrations or excitations of a second electron. Everything is for 528 to 548 eV. The edge is where the cross-section first reaches 0.25 Mb, the mean energy is weighted by it, and a peak is a maximum that stands out by 3% of the highest. An initial-state shift is the depth of r²SCAN's 1s level with no hole, less the mean in the perfect cell. For that, the levels of the half of the atoms that lie furthest from the defect are aligned with the perfect cell's. The O is the hydroxyl's, or at a vacancy the one within 4 Å whose level the vacancy changes most, up or down. It's compared with the O at the same site of the perfect film. A film's spectrum would be the mean over all its O. In, Ga and Zn count as bonded to O within 2.65, 2.35 and 2.5 Å, and to H within 2.45, 2.2 and 2.25, and H to O within 1.3.", "film's_making": "The film is modelled by 7 cubic, periodic and stoichiometric cells of 174 atoms, with no surface and no hydrogen of their own. A learned potential cooled each from a melt, at 10 K/ps from 1,900 to 700 K, at no pressure. 1 more of this film's cells was dropped for beginning to crystallise. r²SCAN relaxed the cells to zero pressure, though a cube keeps a shear stress of about 1 GPa, and aged them: it put a vacancy (neutral, and +2) or a proton at each O, or a hydride beside each metal atom, relaxed, undid that and relaxed again, and kept any form that was over 0.04 eV lower with no O–O or metal–metal bond. A wider search can still find lower ones. A sputtered or ALD film isn't made so, and its structure may differ.", "known_errors": "At three sites in r²SCAN with a whole hole, a 3×3×3 mesh in place of the four k-points changed the cross-section by 1% on average, and moved the edge and peaks by at most 0.1 eV, though a faint peak can come or go. No larger cell was tried, and no second code has repeated a spectrum.", "lab_check": "Six measured peaks of crystalline β-Ga₂O₃, In₂O₃ and Mg(OH)₂ were compared with our nearest ones. On the scale that we had fixed beforehand, from the highest peaks of ZnO and MgO, r²SCAN's with a whole hole were 1.0 eV off on average, or 30% of the peaks' spacing, which misses our bar of 15%. That matched different peaks of MgO, so after seeing the spectra we set the scale here on ZnO alone. On it the miss is 0.5 eV (15%) with a whole hole in either functional, which is no fresh test. Half a hole does as well on the oxides, but gives no separate first peak in the hydroxide. The heights weren't checked, and we found no measured spectrum of a film like these or of a defect.", "series": "O K edges: oxygen vacancies in amorphous In–Ga–Zn oxide (In:Ga:Zn = 4:1:1)", "cell": {"name": "cell 7, site 169", "atoms_with_no_defect": "In48 Ga12 Zn12 O102", "side_Å": 13.24, "film's_density_g/cm³": 6.37}, "charge": "0", "metals_about_the_vacant_site_in_the_perfect_film": "In4", "atoms_within_4_Å_of_the_defect_or_described_below,_by_their_numbers_in_this_cell,_xyz_in_Å": "the vacant site: 0.00 0.00 0.00; In 45: -0.73 -0.38 1.83; In 1: -1.76 0.99 -0.38; In 33: -0.13 -1.67 -1.81; In 20: 2.51 0.42 -0.74; O 167: -2.05 -0.86 -1.50; O 95: 2.44 0.37 1.33; O 151: 1.53 -0.58 -2.29; O 149: -1.12 1.94 -2.25; O 92: 0.59 -3.10 -0.40; O 154: -0.54 1.59 2.73; O 122: 0.68 -1.59 2.72; Ga 52: -0.24 2.98 1.55; O 94: 1.45 2.94 0.89; O 120: -2.06 -2.62 1.01; O 82: -1.75 3.03 0.43; O 87: 2.16 2.26 -1.79; O 132: -3.52 0.46 0.71; In 34: 2.73 -1.62 2.00; O 131: 3.34 -1.84 -0.05; In 24: 0.66 2.21 -3.26", "about_this_form": ["In r²SCAN this form's highest filled level lies 0.3 to 0.7 eV under the conduction edge. ", "The perfect film here is a lower form of the cell, to which the search for this defect led."], "O": "atom 151", "is": "the most changed O within 4 Å", "neighbours_(and_how_many_O_each_metal_has)": "In at 2.03 Å (4 O), Zn at 2.07 Å (5 O), In at 2.08 Å (5 O)", "from_the_defect_Å": 2.81, "in_the_perfect_film": "Zn at 1.98 Å (5 O), In at 2.06 Å (5 O), In at 2.11 Å (5 O)", "moved_from_there_Å": 0.09, "initial-state_shift_in_r²SCAN_eV": 0.26, "of_which_the_change_from_the_perfect_film_eV": 0.63, "absorption_in_the_perfect_film": {"cross-section_in_Mb_at_every_0.5_eV_from_528_eV": {"r²SCAN, whole hole": "0.00 0.00 0.00 0.01 0.04 0.10 0.19 0.33 0.52 0.71 0.83 0.89 0.93 0.88 0.73 0.64 0.64 0.61 0.60 0.64 0.65 0.60 0.54 0.50 0.45 0.45 0.47 0.43 0.36 0.32 0.35 0.38 0.39 0.38 0.37 0.37 0.40 0.42 0.43 0.42 0.42", "r²SCAN, half a hole": "0.00 0.00 0.01 0.03 0.07 0.13 0.22 0.35 0.52 0.67 0.80 0.90 0.99 1.03 0.95 0.84 0.76 0.71 0.74 0.79 0.77 0.72 0.67 0.61 0.59 0.61 0.60 0.52 0.43 0.42 0.43 0.44 0.45 0.42 0.40 0.42 0.46 0.48 0.46 0.47 0.47", "LAK, whole hole": "0.00 0.00 0.00 0.01 0.04 0.11 0.20 0.34 0.53 0.73 0.87 0.95 0.96 0.84 0.67 0.60 0.60 0.59 0.58 0.61 0.62 0.57 0.51 0.46 0.42 0.42 0.45 0.42 0.36 0.32 0.34 0.38 0.38 0.38 0.36 0.37 0.40 0.43 0.43 0.41 0.41"}, "peaks_in_eV_(and_Mb)": {"r²SCAN, whole hole": "534.1 (0.93), 537.8 (0.65)", "r²SCAN, half a hole": "534.4 (1.03), 537.5 (0.79), 543.9 (0.46)", "LAK, whole hole": "533.8 (0.97), 537.8 (0.62), 541.0 (0.45)"}, "edge_eV": {"r²SCAN, whole hole": 531.23, "r²SCAN, half a hole": 531.13, "LAK, whole hole": 531.2}, "mean_energy_eV": {"r²SCAN, whole hole": 538.38, "r²SCAN, half a hole": 538.47, "LAK, whole hole": 538.32}}, "absorption_with_the_defect": {"cross-section_in_Mb_at_every_0.5_eV_from_528_eV": {"r²SCAN, whole hole": "0.00 0.00 0.00 0.00 0.03 0.16 0.35 0.45 0.59 0.76 0.80 0.83 0.87 0.82 0.71 0.65 0.65 0.62 0.58 0.56 0.58 0.55 0.46 0.40 0.38 0.36 0.37 0.41 0.43 0.43 0.39 0.39 0.39 0.37 0.35 0.35 0.38 0.42 0.47 0.51 0.49", "r²SCAN, half a hole": "0.00 0.00 0.00 0.01 0.06 0.22 0.44 0.53 0.64 0.74 0.77 0.87 0.97 1.00 0.96 0.90 0.81 0.73 0.70 0.72 0.71 0.64 0.55 0.50 0.46 0.45 0.47 0.51 0.52 0.48 0.47 0.47 0.45 0.40 0.38 0.39 0.42 0.47 0.53 0.54 0.51", "LAK, whole hole": "0.00 0.00 0.00 0.00 0.05 0.19 0.34 0.43 0.60 0.79 0.85 0.87 0.86 0.77 0.66 0.62 0.61 0.60 0.56 0.55 0.56 0.52 0.43 0.37 0.35 0.34 0.35 0.39 0.42 0.43 0.40 0.38 0.38 0.36 0.34 0.35 0.38 0.43 0.47 0.50 0.46"}, "peaks_in_eV_(and_Mb)": {"r²SCAN, whole hole": "534.0 (0.87), 542.2 (0.44)", "r²SCAN, half a hole": "534.4 (1.00), 537.7 (0.73), 541.8 (0.53)", "LAK, whole hole": "533.7 (0.88), 542.3 (0.43), 547.4 (0.50)"}, "edge_eV": {"r²SCAN, whole hole": 530.71, "r²SCAN, half a hole": 530.56, "LAK, whole hole": 530.66}, "mean_energy_eV": {"r²SCAN, whole hole": 538.33, "r²SCAN, half a hole": 538.3, "LAK, whole hole": 538.28}}, "change_from_the_perfect_film_eV": {"edge": {"r²SCAN, whole hole": -0.52, "r²SCAN, half a hole": -0.57, "LAK, whole hole": -0.54}, "mean energy": {"r²SCAN, whole hole": -0.05, "r²SCAN, half a hole": -0.17, "LAK, whole hole": -0.04}}, "run_times": ["r²SCAN ground state, with core levels and field gradients, in VASP, 2 runs (173 to 174 atoms): 835 to 874 s each on 16 vCPUs (AMD EPYC).", "r²SCAN single point with a core hole, and its absorption at that density, in VASP, 2 runs (173 to 174 atoms): 1,849 to 2,509 s each on 16 vCPUs (AMD EPYC, Intel Xeon).", "r²SCAN single point with half a core hole, and its absorption at that density, in VASP, 2 runs (173 to 174 atoms): 1,267 to 1,940 s each on 16 vCPUs (AMD EPYC).", "LAK single point with a core hole, and its absorption at that density, in VASP, 2 runs (173 to 174 atoms): 2,599 to 2,694 s each on 16 vCPUs (AMD EPYC, Intel Xeon).", "LAK ground state, with core levels and field gradients, in VASP, 2 runs (173 to 174 atoms): 665 to 742 s each on 16 vCPUs (AMD EPYC, Intel Xeon)."]}